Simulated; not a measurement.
{"formula": "Mg5TeSe4", "space_group": "I-4m2", "property": "refractive index and optical absorption", "method": {"name": "r²SCAN+rVV10 by independent particles, moved to HSE06's gap, without excitons, local fields, phonons or spin–orbit coupling", "program": "dft", "known_error": "In our tests on 54 crystals with direct gaps over 1.2 eV, it missed the refractive index measured below the gap by 3% on average, while Abbe numbers were about a quarter too high, and absorption near the edge was often only half the measured."}, "notes": ["If p, d or f levels of Te form a band edge, spin–orbit coupling mixes them, which can shrink the spread between polarisations.", "The onsets share the error of HSE06's gap. In our tests on 150 semiconductors to which it gave 1 to 4 eV, HSE06 missed the measured gap by 0.3 eV on average, and was up to about 1 eV too narrow in ionic ones.", "The remaining notes are on the crystal's structure and ground state.", "The gap in r²SCAN+rVV10 is typically 20 to 30% too narrow, by our tests."], "caution": "Some of these results are doubtful; see the notes after them.", "values": {"refractive_index_at_long_wavelengths": 2.14, "electronic_permittivity": 4.57, "refractive_index_at_589_nm": 2.23, "refractive_index_at_589_nm_by_polarisation": {"across c": 2.23, "along c": 2.24}, "birefringence_at_long_wavelengths": 0.008, "birefringence_at_589_nm": 0.011, "abbe_number": 16, "onset_of_direct_absorption_at_1_per_μm_eV": 3.42, "onset_above_band_gap_eV": 0.61, "onset_of_direct_absorption_at_10_per_μm_eV": 4.51, "direct_absorption_at_589_nm_per_μm": 0, "efficiency_of_an_ideal_solar_cell_0.5_μm_thick_by_direct_absorption_percent": 2.5}, "structure": {"cell": {"a": 4.274, "c": 29.983}, "sites": [["Mg", "2a", 0, 0, 0], ["Mg", "4e", 0, 0, 0.1925], ["Mg", "4e", 0, 0, 0.404], ["Te", "2c", 0, 0.5, 0.25], ["Se", "4f", 0, 0.5, 0.048], ["Se", "4f", 0, 0.5, 0.6441]], "relaxed_in": "r²SCAN+rVV10", "starting_structure": "a calculated one, made by putting other elements into a structure from the Materials Project or the Crystallography Open Database and relaxing it with the learned potential PET-OMat"}, "ground_state": {"method": "r²SCAN+rVV10", "program": "dft", "energy_above_hull_meV_per_atom": 31, "magnetic_order": "none"}, "notes_on_the_results": {"notes": ["Every transition is moved up by 0.31 eV, which makes the least direct gap 2.98 eV, as in HSE06. The band gap in HSE06 is 2.81 eV, and without phonons nothing is absorbed between the two.", "The transition across r²SCAN+rVV10's least direct gap, at Γ, is allowed: its Kane energy 2|p|²/m is 2.0 eV, as a mean over polarisations (3.1 across c and 0.00 along c). That is summed over the 2 transitions within about 0.03 eV of the lowest.", "Direct absorption that is under 1 per μm, but can still matter in a thick piece, begins at the least direct gap of 2.98 eV.", "Some polarisation reaches 1 per μm at 3.13 eV, and at 3.43 eV all of them do, a spread of 0.30 eV. By axis, it is first reached at 3.13 eV across c and 3.43 eV along c.", "Up to 10 eV, the mean ε₂, smoothed, has a peak of 11 at 5.9 eV.", "Sunlight (AM1.5G) offers 3.1 mA/cm² above the band gap of 2.81 eV, of which a film 500 nm thick on a mirror, with no reflection at its front, absorbs 1.1. With only the radiative loss of a perfect absorber with that gap, a film's efficiency would be 2.5%.", "Spin–orbit coupling, which is left out, narrows the least direct gap by 0.25 eV, and may move the onsets by as much. The Abbe number would be lower, with the edge so near to blue light."]}, "run_times": {"this_property": ["HSE06 single point with band energies (10 atoms, 49 k-points, bands at 3 k-points): 53 s on 16 vCPUs (AMD EPYC).", "r²SCAN+rVV10 single point with independent-particle optics, 2 runs (10 atoms, 81 k-points): 43 s (1 k-point for the optics, 22 empty bands) and 4.0 min (50 empty bands) on 4 vCPUs (Intel Xeon).", "Together these used 33 vCPU-minutes."]}}